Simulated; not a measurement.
{"formula": "LiBaCu2P2", "space_group": "P-3m1", "property": "Bader charges", "method": {"name": "r²SCAN, with Bader's analysis of the density", "program": "our DFT code", "known_error": "In our tests on over 100 crystals, our DFT code's and VASP's mean charges of an element differed by 0.01 e in the median, and by about 0.3 e at most, in perchlorates, where our DFT code's match a calculation with all the electrons."}, "notes": ["A Bader charge is not an oxidation state: in a salt it's usually smaller, and in an alloy it also counts how the atoms share the space.", "Our own script averages the atoms' charges, and gives any maximum of the density on a bond between two like atoms of a non-metal or metalloid to those atoms.", "Electrons between the atoms, as in an electride, count as an atom's unless the density has a maximum there."], "structure": {"cell": {"a": 4.055, "c": 7.434}, "sites": [["Li", "1a", 0, 0, 0], ["Ba", "1b", 0, 0, 0.5], ["Cu", "2d", "1/3", "2/3", 0.1374], ["P", "2d", "1/3", "2/3", 0.8021]], "relaxed_in": "r²SCAN", "starting_structure": "a calculated one, made by putting other elements into a structure from the Materials Project or the Crystallography Open Database and relaxing it with the learned potential PET-OMat"}, "values": {"mean_charges_e": {"Li": 0.86, "Ba": 1.25, "Cu": 0.09, "P": -1.15}, "mean_basin_volumes_Å3": {"Li": 3.2, "Ba": 26.1, "Cu": 14.5, "P": 23.8}}, "ground_state": {"method": "r²SCAN", "program": "our DFT code", "energy_above_hull_meV_per_atom": 21, "magnetic_order": "none"}, "run_times": {"this_property": ["Our DFT code, r²SCAN single point with Bader charges (6 atoms, 1,029 k-points): 26 s on 4 vCPUs (Intel Xeon)."]}}